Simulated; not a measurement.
{"formula": "YPt7Sn2P2", "space_group": "I4/mmm", "property": "optical response and colour of a metal", "method": {"name": "r²SCAN", "program": "dft", "known_error": "In our tests on 21 metals, its reflectance near 633 nm missed the measured one by 4 percentage points in the median, but by 19 to 28 in copper, TiN and AuAl₂, and in an earlier test by 38 in VN."}, "notes": ["The spectrum is that of independent particles, without local fields or spin–orbit coupling. The free electrons' damping isn't calculated, but taken as 0.1 eV. The transitions between bands are smeared by 0.1 eV, and their lifetimes, which would smooth peaks and dips, are left out.", "A reflectance is a flat surface's at normal incidence, and the colour is that of its mirror reflection in daylight. They and ε are means over polarisations. The film is free-standing and has that mean ε, and the sunlight is AM1.5G. The sphere is far smaller than the wavelength, and a value for a range is a mean over photon energy. The dip is the lowest clear local minimum from 390 to 750 nm, and its place is only rough.", "The lowest plasmon is taken as the first energy at which ε₁ rises through zero with an ε₂ under 2, or under 5 if that zero is sharp. The strongest peak of energy loss can lie far higher. Over 8 eV ε₁ often grazes zero, so the plasmon can be many eV wide, and another zero could have counted. Its energy hasn't been tested against measurement."], "structure": {"cell": {"a": 3.912, "c": 29.921}, "sites": [["Y", "2a", 0, 0, 0], ["Pt", "2b", 0, 0, 0.5], ["Pt", "4e", 0, 0, 0.3054], ["Pt", "8g", 0, 0.5, 0.0742], ["Sn", "4e", 0, 0, 0.213], ["P", "4e", 0, 0, 0.3819]], "relaxed_in": "r²SCAN", "starting_structure": "a calculated one from the Alexandria database"}, "values": {"unscreened_plasma_energy_of_free_electrons_eV": 4.11, "least_unscreened_plasma_energy_over_polarisations_eV": 3.52, "polarisation_of_plasmon_and_onset": "across c", "lowest_plasmon_eV": 14.24, "interband_onset_eV": null, "reflectance_percent": {"450 nm": 59, "550 nm": 59, "633 nm": 54, "650 nm": 52}, "permittivity_at_633_nm": {"ε1": 6.0, "ε2": 25}, "dip_in_reflectance": {"wavelength_nm": 700, "reflectance_percent": 50}, "interband_ε2": {"0.5 eV": 60, "0.75 eV": 52, "1 eV": 39, "1.25 eV": 29, "1.5 eV": 20, "2 eV": 26, "3 eV": 13, "5 eV": 7.0}, "colour_CIELAB": {"L*": 81, "a*": -2, "b*": -1, "C*": 2}, "sunlight_absorbed_by_an_opaque_piece_percent": 40, "daylight_through_a_10_nm_film_percent": 17, "width_of_hyperbolic_range_eV": 0.0, "absorption_of_a_small_sphere_in_water_um2_per_um3": {"400 to 700 nm": 13, "700 to 1350 nm": 5.8}, "mean_interband_ε2_from_800_to_2500_nm": 39}, "ground_state": {"method": "r²SCAN", "program": "dft", "energy_above_hull_meV_per_atom": 70, "magnetic_order": "none"}, "notes_on_the_results": {"notes": ["The free electrons' plasma energy is 4.11 eV (4.4 across c and 3.5 along c). The plasmon is given for light polarised across c, where the crystal conducts best. That polarisation's ε₁ first rises through zero at 1.58 eV, but with an ε₂ of 22 that is too damped to count as a plasmon. The lowest zero that is sharp, or has little loss, is the plasmon at 14.24 eV.", "Up to 8 eV, the mean ε₂ of the transitions between bands has a local peak of 28 at 2.1 eV. For light polarised across c, the ε₂ of the transitions between bands is already over 1 at 0.3 eV, the lowest energy that is looked at, so no onset is given. A clear window, in which it stays under 1 just above the plasmon, is looked for only where the plasmon lies under 5 eV.", "At 633 nm, depending on the polarisation, it reflects 57% across c and 48% along c, a contrast of 8 points by the unrounded values.", "Between 0.5 and 5 eV, a small sphere of it in water absorbs with its most prominent peak at 1.60 eV, where its cross-section for each volume is 8.6 μm² per μm³ and ε is 0.89 + 14i. By 5 eV that cross-section has risen further, to 69. The sphere's plasmon needs ε₁ near −3.5 and a small ε₂.", "From 4.52 eV to 5.30 eV, ε₁ is negative for one polarisation and positive for another, and that is the widest of several such stretches. But to count as hyperbolic it has to be larger in size than ε₂ in both, and no such range is 0.05 eV wide. Within that stretch it comes nearest at 5.12 eV, where ε is −1.6 + 6.2i across c and 1.4 + 8.5i along c."]}, "run_times": {"this_property": ["r²SCAN single point with independent-particle optics (12 atoms, 256 k-points, 128-point k-mesh for the optics, 196 bands, k·p interpolation between the k-points): 73 s on 4 vCPUs (AMD EPYC)."]}}